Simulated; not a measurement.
{"formula": "Ba2MgB2S6", "space_group": "R-3m", "property": "spin–orbit splittings at the band edges", "method": {"name": "r²SCAN with spin–orbit coupling", "program": "dft", "known_error": "In our tests on 11 semiconductors with no atom heavier than tellurium, r²SCAN's split-off energies were typically 5% under the measured ones (in Carrier and Wei, arXiv:cond-mat/0403409), while its gaps are usually too narrow, and its spin splittings have had only one test against measurement (Sakano et al., arXiv:1205.3005)."}, "notes": ["The bands, and so the gap, were made self-consistent with spin–orbit coupling, with no atom moved.", "The crystal has an inversion, which with time reversal keeps every level twofold, so no band's spins are split."], "values": {"r²SCAN_gap_without_the_coupling_eV": 1.08, "r²SCAN_gap_with_the_coupling_eV": 1.08, "valence_top_at": "Γ", "conduction_bottom_at": "Γ", "valence_spin_splitting_meV": 0, "valence_spin_splitting_coefficient_α_eV_Å": 0, "conduction_spin_splitting_meV": 0, "conduction_spin_splitting_coefficient_α_eV_Å": 0}, "structure": {"cell": {"a": 6.543, "c": 20.086}, "sites": [["Ba", "6c", 0, 0, 0.2274], ["Mg", "3a", 0, 0, 0], ["B", "6c", 0, 0, 0.4139], ["S", "18h", 0.1603, 0.8397, 0.5828]], "relaxed_in": "r²SCAN", "starting_structure": "a calculated one from the Open Quantum Materials Database"}, "ground_state": {"method": "r²SCAN", "program": "dft", "energy_above_hull_meV_per_atom": 73, "magnetic_order": "none"}, "notes_on_the_results": {"notes": ["Without the coupling, neither edge is a threefold level that lies clear of the other bands, so no split-off energy is given.", "The remaining notes are on the crystal's structure and ground state.", "At its size, the gap in r²SCAN is typically 20 to 40% too narrow, by our tests, and can be under half the real one."]}, "run_times": {"this_property": ["r²SCAN+SOC single point with band energies (11 atoms, 50 k-points, with a search for the band edges over many further k-points): 7 s on 16 vCPUs (AMD EPYC)."]}}